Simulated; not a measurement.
{"formula": "FeNi4Pt", "space_group": "Cmmm", "property": "orbital make-up of the electronic states", "method": {"name": "r²SCAN, with Löwdin's projections of the states", "program": "our DFT code", "known_error": "In our tests on 61 crystals, our DFT code and VASP agreed within 0.05 eV on a centre and 1 point on a share nine times in ten, but another choice of orbitals often changes a share by 10 to 60% of itself, and typically moves a centre by 0.1 eV, or by 0.3 for an early metal's d and 0.7 for a metal's p."}, "notes": ["Our DFT code projects the states on free atoms' orbitals, made orthogonal by Löwdin's method, and our own script averages over energy, so counts and shares are approximate.", "A shell's centre is the mean energy of the middle 80% of its filled states, over all its element's atoms, and its marks are the means around their 10% and 90% points. Its count includes its share of the bonds, so a formally empty shell has one too.", "Energies are from the Fermi level, and states are counted down to −12 eV. A shell may have gaps between its marks, so its centre is a mean and needn't be a level. Weight in a distant band can pull a mark far out, and the centre too.", "Densities of states are of both spins, and are converged to about 5%, except beside narrow peaks and in dips. Those at the Fermi level are averaged over about 0.1 eV, so beside a steep edge they take in its tail.", "The rest of the states lies in shells that aren't named, such as most elements' outer s, or in no orbital, as between the atoms. Most metals' empty p shells aren't projected on, so their neighbours' counts and shares take in part of that weight.", "These states are calculated without spin–orbit coupling, which would split Pt 5d.", "The remaining notes are on the crystal's structure and ground state.", "r²SCAN puts the magnetic metals Cr, Fe and Co too low in energy beside many of their compounds, so one that has been made can seem unstable, most of all where that element is among its competing phases.", "r²SCAN can give a metal moments that are too large, or that the real one lacks, and can choose the wrong order."], "values": {"filled_shells": {"Fe 3d": {"electrons_per_atom": 6.5, "centre_eV": -3.81, "lower_mark_eV": -6.0, "upper_mark_eV": -1.4}, "Ni 3d": {"electrons_per_atom": 8.8, "centre_eV": -2.28, "lower_mark_eV": -4.3, "upper_mark_eV": -0.8}, "Pt 5d": {"electrons_per_atom": 9.0, "centre_eV": -4.28, "lower_mark_eV": -6.1, "upper_mark_eV": -1.4}}, "states_at_the_fermi_level_per_eV_per_atom": 0.65, "mean_states_per_eV_per_atom_in_ranges_from_the_fermi_level": {"−1.5 to 0 eV": 1.42, "−0.3 to 0 eV": 0.65, "0 to 0.3 eV": 0.87, "0 to 1.5 eV": 0.86}, "shares_at_the_fermi_level_percent": {"Ni 3d": 68, "Fe 3d": 10, "Pt 5d": 7, "the rest": 15}, "states_at_the_fermi_level_per_eV_per_atom_of_its_element": {"Fe 3d": 0.4, "Ni 3d": 0.66, "Pt 5d": 0.26}}, "structure": {"cell": {"a": 3.614, "b": 10.683, "c": 3.634}, "sites": [["Fe", "2a", 0, 0, 0], ["Ni", "4i", 0, 0.3303, 0], ["Ni", "4j", 0, 0.1719, 0.5], ["Pt", "2c", 0.5, 0, 0.5]], "relaxed_in": "r²SCAN", "starting_structure": "a calculated one from the Alexandria database"}, "ground_state": {"method": "r²SCAN", "program": "our DFT code", "energy_above_hull_meV_per_atom": 26, "magnetic_order": "ferromagnetic"}, "notes_on_the_results": {"notes": ["Within 1.5 eV of the Fermi level the density of states, per eV and atom and averaged over about 0.1 eV, is highest (2.74) at −1.40 eV. Within 1.5 eV of the Fermi level it is lowest (0.44) at the upper end of that range."]}, "run_times": {"this_property": ["Our DFT code, r²SCAN single point with density of states (6 atoms, 10×10×10 k-mesh, 6,498-point k-mesh for the density of states, spin-polarised): 70 s on 16 vCPUs (AMD EPYC)."]}}